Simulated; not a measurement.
{"film": "amorphous In–Ga oxide (In:Ga = 3:1)", "defect": "an oxygen vacancy", "series": "Oxygen vacancies in amorphous In–Ga oxide (In:Ga = 3:1), from site to site", "method": "Plane-wave PAW DFT in our DFT code, at the one k-point (¼, ¼, ¼) and at the film's own fixed lattice. r²SCAN found the structures, with the middle of a smooth cutoff at 330 eV in the searches and then at 540 eV. HSE06, DD-PBE0 and HISS are single points at those structures, at 510 eV. DD-PBE0 has 1/ε∞ = 0.255 of exact exchange, by the film's calculated ε∞, and HISS is a double range-separated hybrid. An even number of electrons was relaxed without spin, and then tested for a lower magnetic state in r²SCAN, but in the hybrids only at saddles with a narrow gap. \"HSE06, relaxed\" is no single point, but has each structure converged again in HSE06. At each charge DFT relaxed starting structures about the site, and for a full shell that stayed there a learned potential proposed more. The lowest form at the site was taken, which needn't be the lowest in the cell. Where hops were searched, it then settled, step by step, into any lower minimum that it reaches with its electrons kept, either over less than 0.2 eV or, if that minimum is no hop away, by a way no higher than its lowest hop. Values are for the settled form unless they say otherwise. A vacancy lies at that O site of the perfect film which is left over when all O are matched to those by the least movement, so it can move while trapped electrons stay on some of the same metals. An ionised one often settles at another site, and its main level then includes that move. Annealing, which wasn't done, would let an ionised one find lower sites and the glass close up further about it, and so raise its levels. A formation energy has the Fermi level at the conduction edge, counts O from ½O₂ and H from ½H₂ at rest, and has Kumagai and Oba's correction for a charge's images. A level (q/q′) is the Fermi level at which those charges tie. Levels are counted from the same method's conduction edge in the perfect cell, with its atoms at rest, so a negative one is in the gap and a positive one in the band. That edge is at Γ, from a 2×2×2 mesh. Electrons that spread over more than a quarter of the atoms are the band's, and give no value. Atoms' shares and charges, lengths and harmonic wavenumbers are r²SCAN's. A free energy adds the ideal gas and three modes for each atom that comes or goes, and no other change in the film's vibrations or edges. To see whether the glass itself had relaxed, each full shell's form was undone, with any missing O put back in the best of up to 25 holes. A form one hop away wasn't, and may include such a gain. It's the end of one of the lowest few hops, and others may end lower. In, Ga and Zn count as bonded to O within 2.65, 2.35 and 2.5 Å, and to H within 2.45, 2.2 and 2.25. A bond to O is broken or made if it passes that by 0.15 Å on both sides. Coordinates are in Å from the O, the vacant site, the H or the middle of two H.", "film's_making": "The film is modelled by 8 cubic, periodic and stoichiometric cells of 180 atoms, with no surface and no hydrogen of their own. A learned potential cooled each from a melt, at 10 K/ps from 1,900 to 700 K, at no pressure. r²SCAN relaxed the cells to zero pressure, though a cube keeps a shear stress of about 1 GPa, and aged them: it put a vacancy (neutral, and +2) or a proton at each O, or a hydride beside each metal atom, relaxed, undid that and relaxed again, and kept any form that was over 0.04 eV lower with no O–O or metal–metal bond. A wider search can still find lower ones. A sputtered or ALD film isn't made so, and its structure may differ.", "known_errors": "At 34 sites r²SCAN's search was repeated with twice the effort and another seed. Of their 60 forms, 49 kept their energy within 0.05 eV. Seven came out lower, by up to 0.4 eV (about 30% of r²SCAN's gap), and four higher, by up to 0.75. Forms in five compositions were relaxed again in cells eight times as large, in r²SCAN at the lower cutoff and with no new search. Some bare vacancies then gave their electrons to the band, and fell by 0.4 to 1.5 eV (30% of r²SCAN's gap or more), so the small cell can hold forms that a film wouldn't. They were all three neutral ones whose filled level lay within 0.3 eV of the conduction edge, three of 13 from there to 0.7, and seven of nine at +1 within 0.6, but none of 13 deeper forms. With electrons kept at the defect, 39 levels moved by 0.05 eV (root mean square; 4% of that gap), and 81 formation energies by 0.06, but 20 others, in which more than five atoms move over 0.5 Å, by 0.18 (15%). At the same structures, 16 r²SCAN levels differed in VASP by 0.04 eV, and 40 formation energies by 0.07 (root mean squares; 3 and 5% of the gap). From each method's conduction edge, 29 levels lay on average 0.57 eV higher in r²SCAN than in the RPA with G₀W₀'s edge, and 0.40 higher in HSE06 (19 and 14% of G₀W₀'s gap). DD-PBE0's and HISS's differed from the RPA's by 2 and 5% of it (root mean squares), though their gaps are 17% wider. Where the ionised vacancy barely stays at its site, how far it settles depends on the search. ", "lab_check": "We found no measured thermodynamic level or formation energy of this defect in an amorphous film, so those and their trends with composition are unchecked. In crystalline ZnO, each method makes the vacancy deep, with no stable +1 charge, as is observed. Its filled level's depth there was 32% (1.0 eV) less than its absorption peak's energy in HSE06, which misses our bar of 0.8 eV, and 9 to 11% less in DD-PBE0 and HISS. With no bar set, 53 neutral vacancies' filled levels in amorphous InGaZnO₄ were compared with the mean optical depths of states in two sorts of transistor, which were put down to vacancies only by comparison with DFT. On average HSE06's were 17 and 31% too shallow, DD-PBE0's 36 and 13% too deep, and HISS's within 15%. HSE06's gap of amorphous InGaZnO₄ is 21% under measured ones, and DD-PBE0's and HISS's are 8 to 9% over.", "cell": {"atoms": "In54 Ga18 O108", "side_Å": 13.21, "film's_density_g/cm³": 6.51}, "site": "cell 5, site 78 (In3Ga), an O that was chosen at random, apart from its cell's others", "that_O_in_the_perfect_film": {"its_metals_(and_how_many_O_each_has)": "Ga at 2.01 Å (6 O), In at 2.07 Å (6 O), In at 2.08 Å (5 O), In at 2.28 Å (5 O)", "Bader_charge_e": -1.28, "electron's_potential_energy_over_the_mean_at_O_eV": -0.27, "atoms_within_3.5_Å_xyz": "O 0.00 0.00 0.00; Ga 1.17 0.99 1.31; In 1.17 -0.69 -1.56; In -1.44 -1.49 0.11; In -1.60 1.62 -0.08; O 0.22 2.47 0.47; O 2.69 0.42 -0.09; O 0.24 -2.67 -0.65; O 0.04 0.41 2.76; O -2.64 0.08 0.94; O -1.54 1.49 -2.17; O 2.25 -0.51 2.34; O -2.50 -1.64 -1.64; O 1.93 1.05 -2.67; O -0.10 -1.50 -3.15"}, "cell's_gap_eV": {"r²SCAN": 1.24, "HSE06": 2.21, "DD-PBE0": 2.95, "HISS": 3.14, "HSE06, relaxed": 2.24}, "calculated_static_permittivity_in_the_correction": 15.0, "charges": [{"charge": "+2", "starting_structures": "28, of which 3 went to another place or bonding", "film's_change": {"furthest_move": "O by 1.61 Å", "move_over_0.5_Å": "7 O and 2 In", "bonds_broken": "6 In–O", "bonds_made": "8 In–O"}, "atoms_within_3.5_Å_xyz": "O -0.98 0.35 -1.54; O 0.38 -1.94 -0.12; In 1.06 -0.56 -1.60; In -1.58 -1.27 -0.03; Ga 1.23 1.13 1.42; O 0.20 2.25 0.29; O 2.46 0.45 -0.02; In -1.78 1.88 -0.30; O -0.02 0.39 2.61; O -2.66 0.26 0.86; O 2.27 -0.43 2.47", "formation_energy_eV": {"r²SCAN": 2.31, "HSE06": 2.41, "DD-PBE0": 3.08, "HISS": 3.53, "HSE06, relaxed": 2.48}, "of_which_the_images'_correction_in_r²SCAN_eV": 0.28, "a_lower_form_one_hop_away": {"hop": "the vacancy moves", "barrier_in_r²SCAN_eV": 0.62, "formation_energy_eV": {"r²SCAN": 2.0, "HSE06": 2.08, "DD-PBE0": 2.74, "HISS": 3.17, "HSE06, relaxed": 2.12}}}, {"charge": "+1", "starting_structures": "3, of which 3 gave electrons to the conduction band", "no_form": "r²SCAN found none here, and the hybrids weren't tried."}, {"charge": "0", "starting_structures": "35, of which 9 gave electrons to the conduction band", "trapped_electrons": {"of_the_highest_filled_level": "In with 4 O has 16% (and gains 0.52 e), In with 5 O has 13% (and gains 0.43 e)", "closest_of_those_metals": "In–In at 2.87 Å, against 3.20 in the perfect film"}, "film's_change": {"furthest_move": "O by 0.53 Å", "move_over_0.5_Å": "1 O"}, "atoms_within_3.5_Å_xyz": "In -1.30 -1.24 0.03; In 1.04 -0.66 -1.53; Ga 1.20 1.04 1.37; O 0.16 2.16 0.22; O 2.54 0.40 0.00; O 0.01 0.37 2.67; In -1.93 1.86 -0.28; O -2.56 0.26 0.91; O 0.26 -2.73 -0.70; O -1.49 1.47 -2.28; O 2.27 -0.51 2.45; O -2.52 -1.57 -1.63; O 1.93 1.06 -2.64", "trapped_electrons'_Kohn–Sham_level_eV": {"r²SCAN": -0.16, "HSE06": -0.55, "DD-PBE0": -1.2, "HISS": -0.93, "HSE06, relaxed": -0.76}, "formation_energy_eV": {"r²SCAN": 3.12, "HSE06": 3.01, "DD-PBE0": 3.06, "HISS": 3.61, "HSE06, relaxed": 2.99}}], "level_(+2/0)_from_the_conduction_edge_eV": {"r²SCAN": 0.41, "HSE06": 0.3, "DD-PBE0": -0.01, "HISS": 0.04, "HSE06, relaxed": 0.25}, "that_level_with_the_lower_forms_one_hop_away_eV": {"r²SCAN": 0.56, "HSE06": 0.47, "DD-PBE0": 0.16, "HISS": 0.22, "HSE06, relaxed": 0.43}, "stable_charge_at_the_conduction_edge,_before_any_hop": {"r²SCAN": "+2", "HSE06": "+2", "DD-PBE0": "0", "HISS": "+2", "HSE06, relaxed": "+2"}, "those_methods_agree_on_it": false, "notes": ["At charge 0, in r²SCAN, the highest filled level lies over the conduction edge or within 0.3 eV of it, so in a larger cell the band may take its electrons.", "At charge 0, r²SCAN's search found a way under 0.2 eV high on which it gives electrons to the conduction band.", "In DD-PBE0, the other charge is the stable one after that hop."], "note_on_the_runs": "A run of rough relaxations has up to four, with the time of all and the steps of the longest.", "run_times": ["rough r²SCAN relaxations of a search, in our DFT code, 28 runs (179 to 180 atoms): 80 to 790 s each on 8 vCPUs (AMD EPYC).", "relaxations with a learned potential, and not DFT, 2 runs (179 atoms): 8 s each on one shared H100.", "r²SCAN relaxation and single point, in our DFT code, 2 runs (179 atoms): 175 to 252 s each on 8 vCPUs (AMD EPYC).", "single points in HSE06, DD-PBE0, HISS, with the search for lower states, in our DFT code, 3 runs (179 to 180 atoms): 40 to 44 s each on one H200.", "HSE06 relaxation and single point, in our DFT code, 3 runs (179 to 180 atoms): 20 to 26 s each on one H200.", "the molecule O₂ in each method, in our DFT code (2 atoms): 43 s on one H200.", "r²SCAN force constants by finite differences, in our DFT code (180 atoms): 225 s on 8 vCPUs (AMD EPYC).", "r²SCAN relaxation and single point, in our DFT code (180 atoms): 12 s on one H200.", "single points in r²SCAN, HSE06, DD-PBE0, HISS, with the search for lower states, in our DFT code (180 atoms): 145 s on one H200.", "single points in HSE06, with the search for lower states, in our DFT code (180 atoms): 40 s on one H200."]}